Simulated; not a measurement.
{"formula": "SrBr2·6H2O", "space_group": "P321", "property": "orbital make-up of the electronic states", "method": {"name": "r²SCAN+rVV10, with Löwdin's projections of the states", "program": "our DFT code", "known_error": "In our tests on 61 crystals, our DFT code and VASP agreed within 0.05 eV on a centre and 1 point on a share nine times in ten, but another choice of orbitals often changes a share by 10 to 60% of itself, and typically moves a centre by 0.1 eV, or by 0.3 for an early metal's d and 0.7 for a metal's p."}, "notes": ["Our DFT code projects the states on free atoms' orbitals, made orthogonal by Löwdin's method, and our own script averages over energy, so counts and shares are approximate.", "A shell's centre is the mean energy of the middle 80% of its filled states, over all its element's atoms, and its marks are the means around their 10% and 90% points. Its count includes its share of the bonds, so a formally empty shell has one too.", "What a shell has below the lowest energy that is counted, as in the 2s bands of N, O and F, is left out, so its count can be short.", "Energies are from the valence-band top, and states are counted down to −12 eV. A shell may have gaps between its marks, so its centre is a mean and needn't be a level. Weight in a distant band can pull a mark far out, and the centre too.", "The shares of the highest filled and the lowest empty state are means over any states that are degenerate with them. Those within 0.3 eV can differ, since a flatter band nearby can outweigh that state.", "The empty d shell of Sr is projected on for the shares, and not for the counts.", "The d shell of Sr is wide enough to take in part of the neighbours' states, so its weight in the filled states can be too high.", "These states are calculated without spin–orbit coupling, which would split Br 4p.", "The remaining notes are on the crystal's structure and ground state.", "The gap in r²SCAN+rVV10 is typically 20 to 30% too narrow, by our tests."], "caution": "Some of these results are doubtful; see the notes after them.", "structure": {"cell": {"a": 8.149, "c": 4.067}, "sites": [["Sr", "1a", 0, 0, 0], ["O", "3e", 0.3135, 0, 0], ["O", "3f", 0.786, 0, 0.5], ["H", "6g", 0.0954, 0.4331, 0.9044], ["H", "6g", 0.1088, 0.767, 0.4789], ["Br", "2d", "1/3", "2/3", 0.5593]], "relaxed_in": "r²SCAN+rVV10", "starting_structure": "a measured one from the Crystallography Open Database"}, "values": {"filled_shells": {"O 2p": {"electrons_per_atom": 5.0, "centre_eV": -4.31, "lower_mark_eV": -7.8, "upper_mark_eV": -1.6}, "H 1s": {"electrons_per_atom": 0.4, "centre_eV": -7.09, "lower_mark_eV": -8.0, "upper_mark_eV": -3.5}, "Br 4p": {"electrons_per_atom": 5.6, "centre_eV": -0.77, "lower_mark_eV": -1.7, "upper_mark_eV": -0.3}}, "shares_within_0.3_eV_of_the_valence_band_top_percent": {"Br 4p": 94, "O 2p": 4, "H 1s": 1, "the rest": 1}, "shares_within_0.3_eV_of_the_conduction_band_bottom_percent": {"H 1s": 42, "O 2p": 3, "Sr 4d": 1, "Br 4p": 1, "the rest": 53}, "shares_of_the_highest_filled_state_percent": {"Br 4p": 94, "O 2p": 5, "H 1s": 1}, "shares_of_the_lowest_empty_state_percent": {"H 1s": 41, "O 2p": 2, "Sr 4d": 1, "the rest": 56}}, "ground_state": {"method": "r²SCAN+rVV10", "program": "our DFT code", "energy_above_hull_meV_per_atom": 0, "magnetic_order": "none"}, "notes_on_the_results": {"notes": ["The rest of the states lies in shells that aren't named, such as most elements' outer s, or in no orbital, as between the atoms. At the conduction-band bottom it is so large that the named shells are a poor description. Most metals' empty p shells aren't projected on, so their neighbours' counts and shares take in part of that weight."]}, "run_times": {"this_property": ["Our DFT code, r²SCAN+rVV10 single point with density of states, 2 runs (21 atoms, 96 k-points, 896-point k-mesh for the density of states): 20 to 21 s each on 16 vCPUs (AMD EPYC).", "Of these, the runs added for the analysis of the shells (methods run: r²SCAN+rVV10) used 5.6 vCPU-minutes.", "Of these, the runs added for the analysis of the band edges (methods run: r²SCAN+rVV10) used 5.3 vCPU-minutes.", "A calculation may also rest on runs that weren't added for it."]}}